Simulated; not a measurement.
{"formula": "GaAl3N4", "space_group": "Pmn2_1", "property": "point defect", "of": {"defect": "N vacancy", "site": ["N", "4b", 0.2444, 0.6631, 0.3758]}, "method": {"name": "DD-RSH-CAM supercell at one k-point, with the atoms held where r²SCAN left them after a search in PBEsol, and corrected for its size", "program": "VASP 6.6.1, with our DFT code for the band gap and the permittivities, and pydefect 0.10.1 for the correction", "known_error": "Seven anion vacancies' levels were 0.2 eV from measured ones on average."}, "notes": ["The remaining notes are on the crystal's structure and ground state.", "The gap in r²SCAN is typically 20 to 30% too narrow, by our tests."], "caution": "Some of these results are doubtful; see the notes after them.", "structure": {"cell": {"a": 6.248, "b": 5.41, "c": 5.039}, "sites": [["Ga", "2a", 0, 0.1661, 0], ["Al", "2a", 0, 0.8314, 0.4996], ["Al", "4b", 0.2499, 0.3339, 0.4995], ["N", "2a", 0, 0.1651, 0.3899], ["N", "2a", 0, 0.8248, 0.876], ["N", "4b", 0.2444, 0.6631, 0.3758]], "relaxed_in": "r²SCAN", "starting_structure": "a calculated one from the Alexandria database"}, "values": {"host_band_gap_eV": 5.74, "stable_charges": [3, 2, 1, 0, -1, -2], "transition_levels": [{"charges": "+3/+2", "above_valence_band_eV": 1.27, "below_conduction_band_eV": 4.46}, {"charges": "+2/+1", "above_valence_band_eV": 1.38, "below_conduction_band_eV": 4.35}, {"charges": "+1/0", "above_valence_band_eV": 4.55, "below_conduction_band_eV": 1.19}, {"charges": "0/-1", "above_valence_band_eV": 5.01, "below_conduction_band_eV": 0.73}, {"charges": "-1/-2", "above_valence_band_eV": 5.7, "below_conduction_band_eV": 0.03}]}, "ground_state": {"method": "r²SCAN", "program": "our DFT code", "energy_above_hull_meV_per_atom": 2, "magnetic_order": "none"}, "notes_on_the_results": {"notes": ["Charges from +3 to −3 were calculated, in a supercell of 64 atoms whose images lie 9.7 Å apart. There, at one mean-value k-point, away from Γ, VASP relaxed 21 defect structures with PBEsol, and then, with r²SCAN, the best at each charge that the defect held. A relaxation stops, often at its first step in the second functional, once it is predicted to gain under 4 meV more in the first or 8 meV in the second, and that gain is counted. One that runs out of steps may have up to 50 meV left. The size correction (after Kumagai and Oba) uses a static permittivity of 8.1 to 9.4 by axis. Of three sites it is on the one that is lowest at a charge of +3, by 0.04 and 0.26 eV in PBEsol. Its other charges were started only there, and on another site its levels may differ.", "VASP then ran DD-RSH-CAM on seven of the defect's structures and on the perfect cell, with the atoms held. Those are the states that were stable in r²SCAN or might become so, and the hybrid hasn't tested any other charge. The valence-band top is the perfect cell's highest level, moved by r²SCAN's step from its k-point to the true top, and the gap of 5.7 eV is DD-RSH-CAM's by our DFT code. DD-RSH-CAM's share of exact exchange falls from 100% at short range to 22% at long range, which is the inverse of the crystal's electronic permittivity, and is half way between at 0.3 Å.", "As the Fermi level rises through the gap, the defect's charge goes from +3 to +2, then +1, then 0, then −1, then −2. (+3/+2) lies 1.27 eV above the valence-band top and 4.46 eV below the conduction-band bottom. (+2/+1) lies 1.38 eV above the valence-band top and 4.35 eV below the conduction-band bottom. (+1/0) lies 4.55 eV above the valence-band top and 1.19 eV below the conduction-band bottom. (0/−1) lies 5.01 eV above the valence-band top and 0.73 eV below the conduction-band bottom. (−1/−2) lies 5.70 eV above the valence-band top and 0.03 eV below the conduction-band bottom.", "Counting from the valence-band top, the study from r²SCAN's energies, in HSE06's gap of 5.0 eV, has (+3/+2) at 0.73 eV; (+2/+1) at 0.88 eV; (+1/0) at 3.90 eV; (0/−1) at 4.46 eV. That puts (+3/+2) 4.23 eV, (+2/+1) 4.08 eV, (+1/0) 1.07 eV and (0/−1) 0.51 eV below HSE06's conduction-band bottom.", "At a charge of +3, its 3 nearest Al (at first 1.89 Å away) move about 0.5 Å outwards, and its nearest Ga (at first 1.95 Å away) moves about 0.4 Å outwards. At a charge of +2, with one unpaired electron, its 3 nearest Al (at first 1.89 Å away) move by 0.2 to 0.4 Å outwards, and its nearest Ga (at first 1.95 Å away) moves about 0.15 Å outwards. At a charge of +1, its 3 nearest Al (at first 1.89 Å away) move about 0.1 Å outwards, and its nearest Ga (at first 1.95 Å away) moves about 0.1 Å inwards. At a charge of 0, with one unpaired electron and 33% of the atoms' spin on one Ga, its 3 nearest Al (at first 1.89 Å away) move by under 0.05 Å on average, and its nearest Ga (at first 1.95 Å away) moves about 0.05 Å inwards. At a charge of −1, its 3 nearest Al (at first 1.89 Å away) move about 0.1 Å inwards, and its nearest Ga (at first 1.95 Å away) moves about 0.1 Å inwards.", "That near the conduction-band bottom, and at so high a charge, (−1/−2) may not lie in the gap at all, given the error of the correction for the cell's size.", "The charge +2 is stable by only 0.05 eV, which is within this method's error, so it may not be stable at all."]}, "run_times": {"this_property": ["Our DFT code, r²SCAN DFPT permittivity and Born charges with their ground state (16 atoms, 54 k-points, further k-points of its own for the field's response): 11 s on 16 vCPUs (AMD EPYC).", "Our DFT code, RPA@r²SCAN dielectric matrix at one q-point with its ground state (16 atoms, 4 k-points, 711 empty bands, 150 eV screening cutoff): 18 s on 16 vCPUs (AMD EPYC).", "Our DFT code, DD-RSH-CAM single point (16 atoms, 36 k-points): 33 s on 16 vCPUs (AMD EPYC).", "Our DFT code, r²SCAN single point (16 atoms, 54 k-points): 5 s on 4 vCPUs (AMD EPYC).", "Our DFT code, HSE06 single point (16 atoms, 36 k-points): 19 s on 16 vCPUs (AMD EPYC).", "Our DFT code, r²SCAN single point with band energies (16 atoms, 108 k-points, bands at 4 k-points): 7 s on 4 vCPUs (AMD EPYC).", "Our DFT code, r²SCAN DFPT Γ-point phonons, permittivity and Born charges with their ground state (16 atoms, 54 k-points, further k-points of its own for the field's response): 25 s on 16 vCPUs (AMD EPYC).", "pydefect, finite-size charge corrections, 30 runs: 2 to 3 s each on 4 vCPUs, summing to 67 s.", "Its runs, timed or not, include those on the perfect crystal, and the semilocal search for the defect's structures."]}}